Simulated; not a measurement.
{"material": "amorphous B₀.₅Ti₀.₅O₁.₀₇N₀.₄₆ on 4H-SiC", "family": "amorphous insulators on GaN and silicon carbide", "design": {"channel": "4H-SiC", "host": "B", "guest": "Ti", "share": 0.5, "nitrogen": 0.3}, "what": "one cell of amorphous B₀.₅Ti₀.₅O₁.₀₇N₀.₄₆", "formula": "Ti24B24N22O51", "method": "Quenched from the melt with the learned potential PET-MAD, which also gave the vibrations, and relaxed with its cell in r²SCAN (our DFT code). The gap with vibrations is from one snapshot, so its difference from the gap at rest is noisy. A gap is at Γ. It passes over one filled level for every 20 anions, and up to as many empty ones that are spread over fewer than ten atoms. The optical permittivity is from r²SCAN in VASP.", "check_against_measurements": {"summary": "Barriers for holes were compared with 18 photoemission values from three groups, mostly of simple oxides on GaN. A change of insulator within one group's values was 0.63 eV off, against 1.03 eV for predicting no change, but among the metal oxides alone it was hardly better than predicting no change. Barriers for electrons failed the same check (1.6 eV off, no better than no change), and oxynitrides, the interface's own dipole and the other properties are unchecked.", "properties": {"barrier for holes": {"bar": "missed, with an error in a change of 0.63 eV, where 0.5 was allowed and predicting no change gives 1.03", "least_change_taken_as_resolved": "0.65 eV"}}, "failed": {"barrier for electrons": "an error in a change of 1.63 eV, against a bar of 0.50 and 1.60 for predicting no change"}}, "known_limit": "Against 12 measured cases on GaN and SiC, ten of this method's conduction edges were within about 0.8 eV, as often high as low. MgO's was about 3 eV too low, and that of an oxide of Al and Ti 1.5 eV too high. So a change in the barrier for electrons between insulators was no better than predicting none.", "caveats": ["By our own rule, a cell is partly crystallised if its cations' strongest Bragg peak is over half a perfect crystal's. Glassy ones have 0.15 to 0.4 of it, and some lie between.", "The hybrid's gaps of these glasses can miss those of real films by about 2 eV either way. Silica's is 9.9 eV against a measured 8.9 (Afanas'ev and Stesmans, 2000), and MgO's barriers on GaN are 2.3 eV for holes and 0.1 for electrons, against a measured 1.2 and 2.8 (Supardan and colleagues, 2019)."], "quench_ps": 14.4, "partly_crystallised": false, "density_g_cm3": 2.818, "optical_permittivity_zz": 4.421, "gap_ev": {"r2scan": 2.516, "hse06": 3.549, "dielectric_dependent_pbe0": 4.103, "dielectric_dependent_pbe0_with_vibrations": 3.859}, "cations": {"B": {"anions_around": 3.083, "median_bond_angstrom": 1.413}, "Ti": {"anions_around": 5.375, "median_bond_angstrom": 1.94}}, "largest_force_left_ev_angstrom": 0.048, "structure_from_learned_potential": {"lattice_angstrom": [[11.465, 0.0, 0.0], [0.0, 11.465, 0.0], [0.0, 0.0, 11.465]], "sites_fractional": [["B", 0.2491, 0.2588, 0.7541], ["B", 0.3719, 0.9663, 0.4895], ["N", 0.0176, 0.4974, 0.5908], ["B", 0.9043, 0.0355, 0.7093], ["N", 0.912, 0.9575, 0.6074], ["N", 0.1814, 0.3157, 0.6703], ["N", 0.0065, 0.7629, 0.5955], ["Ti", 0.926, 0.768, 0.3154], ["Ti", 0.0024, 0.4901, 0.2654], ["O", 0.7442, 0.9217, 0.4771], ["Ti", 0.866, 0.3179, 0.421], ["N", 0.8952, 0.1615, 0.7215], ["B", 0.6304, 0.1863, 0.8391], ["N", 0.6529, 0.3092, 0.8173], ["N", 0.8187, 0.7288, 0.1853], ["O", 0.2403, 0.8366, 0.2112], ["B", 0.3748, 0.5078, 0.8969], ["Ti", 0.523, 0.9478, 0.9167], ["O", 0.8682, 0.8018, 0.9864], ["Ti", 0.2349, 0.1059, 0.9908], ["O", 0.166, 0.4216, 0.229], ["O", 0.2987, 0.0562, 0.4246], ["O", 0.3538, 0.0601, 0.8786], ["O", 0.232, 0.6169, 0.2283], ["Ti", 0.5052, 0.556, 0.5788], ["Ti", 0.7306, 0.5663, 0.4238], ["N", 0.8987, 0.2886, 0.9862], ["O", 0.6839, 0.0597, 0.3104], ["B", 0.2589, 0.4966, 0.2332], ["O", 0.8714, 0.0124, 0.0754], ["O", 0.3727, 0.4632, 0.2484], ["B", 0.3119, 0.5293, 0.4928], ["B", 0.9068, 0.8265, 0.6327], ["O", 0.6928, 0.6566, 0.7932], ["O", 0.8474, 0.5643, 0.9478], ["B", 0.4103, 0.1348, 0.8059], ["O", 0.8448, 0.4703, 0.3679], ["N", 0.0044, 0.8279, 0.1571], ["Ti", 0.0691, 0.6311, 0.5109], ["Ti", 0.9596, 0.4729, 0.0134], ["O", 0.1228, 0.0536, 0.5284], ["O", 0.4915, 0.901, 0.7678], ["O", 0.9031, 0.9776, 0.8158], ["B", 0.709, 0.6679, 0.1729], ["N", 0.9529, 0.9125, 0.3967], ["B", 0.7679, 0.1273, 0.3552], ["O", 0.4463, 0.6968, 0.2229], ["Ti", 0.4814, 0.6999, 0.0659], ["O", 0.8457, 0.0974, 0.4424], ["O", 0.6625, 0.6025, 0.2629], ["N", 0.0055, 0.6323, 0.3562], ["N", 0.898, 0.3764, 0.732], ["O", 0.1816, 0.2271, 0.4209], ["Ti", 0.0704, 0.8978, 0.509], ["N", 0.2557, 0.5476, 0.8554], ["B", 0.5463, 0.393, 0.8039], ["O", 0.8082, 0.78, 0.6814], ["O", 0.1545, 0.0693, 0.2461], ["O", 0.4836, 0.7033, 0.6305], ["B", 0.1436, 0.492, 0.863], ["B", 0.7129, 0.8194, 0.4266], ["B", 0.8604, 0.9774, 0.48], ["Ti", 0.2991, 0.7393, 0.3437], ["O", 0.2827, 0.7532, 0.7929], ["Ti", 0.7347, 0.432, 0.6636], ["B", 0.7495, 0.6758, 0.6884], ["O", 0.3193, 0.9152, 0.5873], ["O", 0.4472, 0.8393, 0.9998], ["O", 0.376, 0.8759, 0.3866], ["O", 0.0404, 0.5888, 0.1121], ["N", 0.1916, 0.2415, 0.0786], ["O", 0.3349, 0.0428, 0.1012], ["O", 0.7903, 0.7276, 0.4184], ["N", 0.9805, 0.1824, 0.1758], ["O", 0.415, 0.5892, 0.9821], ["N", 0.4471, 0.416, 0.8648], ["O", 0.6731, 0.8831, 0.9204], ["N", 0.58, 0.5067, 0.4398], ["O", 0.5715, 0.4552, 0.6973], ["Ti", 0.1233, 0.2383, 0.2422], ["Ti", 0.3896, 0.8158, 0.6913], ["N", 0.1117, 0.4127, 0.9548], ["Ti", 0.0217, 0.0076, 0.1438], ["Ti", 0.1209, 0.3585, 0.537], ["Ti", 0.749, 0.6905, 0.9374], ["O", 0.7249, 0.1224, 0.8837], ["O", 0.5371, 0.0573, 0.0418], ["Ti", 0.5647, 0.9704, 0.3692], ["Ti", 0.3036, 0.9815, 0.2639], ["O", 0.3564, 0.2079, 0.7304], ["O", 0.9037, 0.4324, 0.1556], ["O", 0.1056, 0.0154, 0.0125], ["O", 0.0448, 0.5301, 0.7991], ["O", 0.7487, 0.3483, 0.5377], ["O", 0.1771, 0.7689, 0.4465], ["O", 0.4877, 0.01, 0.5004], ["O", 0.1916, 0.719, 0.975], ["O", 0.7785, 0.2412, 0.3178], ["B", 0.4575, 0.0434, 0.1256], ["B", 0.9266, 0.2641, 0.6623], ["O", 0.5316, 0.1243, 0.8148], ["N", 0.3788, 0.6168, 0.4292], ["Ti", 0.1388, 0.7176, 0.1218], ["N", 0.7431, 0.585, 0.6007], ["B", 0.932, 0.2372, 0.0852], ["O", 0.6063, 0.8115, 0.3776], ["B", 0.1973, 0.115, 0.4624], ["B", 0.8943, 0.7857, 0.1044], ["Ti", 0.8243, 0.261, 0.8457], ["B", 0.171, 0.3076, 0.9748], ["N", 0.6457, 0.6708, 0.0623], ["N", 0.466, 0.0155, 0.2447], ["O", 0.2129, 0.2409, 0.874], ["O", 0.0159, 0.3434, 0.3468], ["O", 0.3668, 0.4748, 0.5821], ["B", 0.9897, 0.4704, 0.7082], ["Ti", 0.4875, 0.5626, 0.312], ["O", 0.9715, 0.2709, 0.552], ["Ti", 0.8076, 0.9687, 0.9392], ["B", 0.2443, 0.6757, 0.8726], ["O", 0.1983, 0.5057, 0.4663]]}, "structure_after_r2scan": {"lattice_angstrom": [[11.64, 0.188, 0.089], [0.188, 11.187, -0.208], [0.089, -0.208, 11.47]], "sites_fractional": [["B", 0.2537, 0.2481, 0.756], ["B", 0.3702, 0.9639, 0.4903], ["N", 0.015, 0.5085, 0.6081], ["B", 0.899, 0.0433, 0.7089], ["N", 0.8994, 0.9668, 0.6032], ["N", 0.1845, 0.312, 0.6788], ["N", 0.0014, 0.771, 0.6038], ["Ti", 0.9256, 0.7689, 0.3117], ["Ti", 0.0063, 0.4875, 0.2728], ["O", 0.7393, 0.9321, 0.469], ["Ti", 0.8699, 0.3145, 0.4248], ["N", 0.8893, 0.1708, 0.7248], ["B", 0.6323, 0.1879, 0.8434], ["N", 0.6487, 0.3115, 0.8229], ["N", 0.8175, 0.7319, 0.1815], ["O", 0.2369, 0.8312, 0.2138], ["B", 0.3719, 0.5114, 0.8856], ["Ti", 0.5317, 0.9466, 0.915], ["O", 0.8717, 0.8025, 0.9848], ["Ti", 0.2427, 0.0953, 0.9922], ["O", 0.1679, 0.4146, 0.2381], ["O", 0.2958, 0.0546, 0.4264], ["O", 0.3664, 0.0527, 0.88], ["O", 0.2311, 0.6101, 0.2248], ["Ti", 0.5063, 0.5424, 0.5692], ["Ti", 0.7239, 0.5675, 0.4091], ["N", 0.9067, 0.2918, 0.9841], ["O", 0.672, 0.0776, 0.3129], ["B", 0.2601, 0.4873, 0.2294], ["O", 0.8758, 0.0188, 0.0717], ["O", 0.3727, 0.4498, 0.2347], ["B", 0.3129, 0.518, 0.4903], ["B", 0.8963, 0.8348, 0.6318], ["O", 0.7199, 0.6366, 0.7856], ["O", 0.8485, 0.5621, 0.9593], ["B", 0.418, 0.1282, 0.806], ["O", 0.8484, 0.4714, 0.3665], ["N", 0.0019, 0.8256, 0.1567], ["Ti", 0.0652, 0.6335, 0.5202], ["Ti", 0.9695, 0.466, 0.9995], ["O", 0.1221, 0.0532, 0.533], ["O", 0.5018, 0.8904, 0.7661], ["O", 0.9053, 0.9796, 0.8111], ["B", 0.7099, 0.6709, 0.1675], ["N", 0.9461, 0.9165, 0.3959], ["B", 0.7593, 0.1403, 0.3519], ["O", 0.4445, 0.6898, 0.2186], ["Ti", 0.4831, 0.6995, 0.0628], ["O", 0.8369, 0.1108, 0.4396], ["O", 0.6645, 0.6028, 0.2537], ["N", 0.0084, 0.6321, 0.3602], ["N", 0.8918, 0.3888, 0.7403], ["O", 0.18, 0.2297, 0.4325], ["Ti", 0.0593, 0.9032, 0.5104], ["N", 0.254, 0.5536, 0.8481], ["B", 0.5443, 0.391, 0.7999], ["O", 0.7963, 0.788, 0.6703], ["O", 0.1547, 0.0665, 0.2466], ["O", 0.4677, 0.6913, 0.6276], ["B", 0.149, 0.4934, 0.8636], ["B", 0.7129, 0.8209, 0.4278], ["B", 0.853, 0.9867, 0.4767], ["Ti", 0.2895, 0.7338, 0.3469], ["O", 0.2805, 0.7669, 0.8027], ["Ti", 0.7349, 0.451, 0.6677], ["B", 0.746, 0.6796, 0.6771], ["O", 0.3247, 0.9182, 0.5928], ["O", 0.4547, 0.8418, 0.9984], ["O", 0.3688, 0.8673, 0.3897], ["O", 0.034, 0.5793, 0.1193], ["N", 0.1993, 0.2379, 0.0767], ["O", 0.34, 0.0433, 0.1093], ["O", 0.7933, 0.729, 0.4145], ["N", 0.9883, 0.19, 0.1691], ["O", 0.4154, 0.5968, 0.9679], ["N", 0.4413, 0.4129, 0.8545], ["O", 0.6826, 0.8805, 0.9138], ["N", 0.5791, 0.5003, 0.4239], ["O", 0.572, 0.4531, 0.6939], ["Ti", 0.1246, 0.2343, 0.24], ["Ti", 0.3886, 0.8169, 0.6963], ["N", 0.1264, 0.4113, 0.9516], ["Ti", 0.0221, 0.0148, 0.136], ["Ti", 0.1227, 0.3575, 0.5494], ["Ti", 0.7553, 0.6924, 0.9371], ["O", 0.727, 0.1252, 0.8896], ["O", 0.5386, 0.0566, 0.0464], ["Ti", 0.5686, 0.9724, 0.3712], ["Ti", 0.3041, 0.9742, 0.2651], ["O", 0.3606, 0.1955, 0.7287], ["O", 0.9248, 0.401, 0.1519], ["O", 0.113, 0.0089, 0.0091], ["O", 0.0382, 0.5326, 0.82], ["O", 0.7575, 0.3563, 0.5435], ["O", 0.1682, 0.7724, 0.4508], ["O", 0.482, 0.0119, 0.4972], ["O", 0.1806, 0.7206, 0.9769], ["O", 0.7801, 0.2518, 0.3118], ["B", 0.4614, 0.0349, 0.1296], ["B", 0.921, 0.2734, 0.6676], ["O", 0.538, 0.121, 0.8174], ["N", 0.3711, 0.605, 0.421], ["Ti", 0.1326, 0.7111, 0.1244], ["N", 0.7219, 0.5954, 0.5837], ["B", 0.9322, 0.2819, 0.1053], ["O", 0.6049, 0.8078, 0.389], ["B", 0.1956, 0.1155, 0.4684], ["B", 0.8943, 0.7865, 0.1028], ["Ti", 0.8198, 0.2709, 0.8548], ["B", 0.1803, 0.3013, 0.9736], ["N", 0.6472, 0.6759, 0.0577], ["N", 0.4689, 0.9921, 0.2437], ["O", 0.2164, 0.2263, 0.8732], ["O", 0.017, 0.3417, 0.3534], ["O", 0.3763, 0.4521, 0.5642], ["B", 0.9839, 0.4789, 0.723], ["Ti", 0.4814, 0.5524, 0.3017], ["O", 0.9727, 0.2767, 0.5597], ["Ti", 0.812, 0.9736, 0.9367], ["B", 0.24, 0.6839, 0.8735], ["O", 0.1962, 0.5067, 0.4849]]}, "run_times": ["r²SCAN and HSE06 on the channel's crystal in our DFT code (8 atoms): 8 s on 16 vCPUs (Intel Xeon).", "melt, quench and vibrations of the glass with PET-MAD, 6 runs (121 atoms): 1,497 to 3,290 s each on 4 vCPUs (AMD EPYC, Intel Xeon).", "r²SCAN relaxation of the glass in our DFT code, 6 runs (121 atoms): 333 to 640 s each on 16 vCPUs (AMD EPYC, Intel Xeon).", "levels of the glass in our DFT code, once with HSE06 and twice with dielectric-dependent PBE0, 6 runs (121 atoms): 340 to 1,457 s each on 16 vCPUs (AMD EPYC, Intel Xeon).", "melt and quench of the insulator on the channel with PET-MAD, 10 runs (294 atoms): 616 to 1,744 s each on 16 vCPUs (AMD EPYC, Intel Xeon).", "r²SCAN relaxation of the stack in our DFT code, 10 runs (390 atoms): 265 to 1,107 s each on 16 vCPUs (Intel Xeon)."]}